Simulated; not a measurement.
{"formula": "Sr2CdUO6", "space_group": "P2_1/c", "property": "large polarons", "method": {"name": "r²SCAN, by Fröhlich's model and Feynman's solution of it, from the band masses, the Born charges and the vibrations at Γ", "program": "dft", "known_error": "In our tests on six simple semiconductors and halides, the electrons' coupling lay within 20% of the value that follows from measurements in five (listed by Devreese, arXiv:cond-mat/0004497) and was half of it in CuCl (whose measured phonon we took from memory), and holes, edges of d or f bands and compounds of Pb, Bi or Po weren't tested."}, "notes": ["Spin–orbit coupling is left out. Where an edge is made of the levels of U, other than s levels, it can change that carrier's mass severalfold, and the other values change with the mass.", "Masses are in electron masses, at the polar phonons' energy from each band edge, and α is the Fröhlich coupling. The model leaves out short-range forces, which can trap a carrier whatever its α.", "Here k is in the reciprocal vectors of the cell that is given.", "The remaining notes are on the crystal's structure and ground state.", "Where empty 5f levels set the gap, that in r²SCAN can be far narrower than a hybrid functional's, and we haven't tested it against measurement.", "With spin–orbit coupling a gap in r²SCAN is usually too narrow, so it needn't be nearer the real one than the gap without."], "values": {"electron_frohlich_coupling": null, "electron_polaron_binding_meV": null, "electron_polaron_mass_m_e": null, "hole_frohlich_coupling": null, "hole_polaron_binding_meV": null, "hole_polaron_mass_m_e": null, "mean_longitudinal_polar_phonon_meV": 53}, "structure": {"cell": {"a": 5.902, "b": 6.06, "c": 10.219, "beta": 124.8}, "sites": [["Sr", "4e", 0.2344, 0.0493, 0.7476], ["Cd", "2a", 0, 0, 0], ["U", "2d", 0.5, 0, 0.5], ["O", "4e", 0.1677, 0.19, 0.4526], ["O", "4e", 0.2547, 0.7191, 0.4424], ["O", "4e", 0.3637, 0.0391, 0.2633]], "relaxed_in": "r²SCAN", "starting_structure": "a calculated one from the Materials Project"}, "ground_state": {"method": "r²SCAN", "program": "dft", "energy_above_hull_meV_per_atom": 2, "magnetic_order": "none"}, "notes_on_the_results": {"notes": ["ε∞ is 4.18 and ε₀ is 14.9, and 1/ε∞ − 1/ε₀, as a mean over directions, is 0.172. The longitudinal polar modes that screen most lie between 23 and 82 meV. One mean stands for them only roughly.", "Electrons, at the zone-boundary point k = (0.5, 0, 0): their bands are flat in some direction, so they have no mass, and the model doesn't apply.", "Holes, at the zone-boundary point k = (0, 0.5, 0.5): the conductivity mass is 1.4, and α uses ⟨√m⟩² = 1.8, over 2 bands. Summed over the polar modes, α is 3.93, and with a mean phonon of 52 meV the length √(ħ/2mω) is 6.3 Å. The polaron is bound by 218 meV, and its mass is 4.4. With the band's anisotropy, the coupling is taken to add to the polaron's mass as α = 4.60 would in a round band. The bands' mixing, which is left out, would make the polaron heavier. By direction and band, the masses run from about 0.63 to 10 or more, so one mass stands for them only roughly. None of these numbers for the holes counts as a value, since in r²SCAN another valley at a point near k = (0.5, 0, 0), or a flat stretch of the band, lies within 0.05 eV of their edge, and the model leaves that out."]}, "run_times": {"this_property": ["r²SCAN DFPT Γ-point phonons, permittivity and Born charges with their ground state (20 atoms, 60 k-points, 96-point k-mesh for the field's response in a reduced basis): 16 min on 16 vCPUs (AMD EPYC).", "r²SCAN single point with band energies, 2 runs (20 atoms, 36 k-points, bands at 105 k-points): 15 to 16 s each on 16 vCPUs (AMD EPYC).", "r²SCAN single point with band energies, 2 runs (20 atoms, 36 k-points, bands at 15 k-points): 17 to 19 s each on 4 vCPUs (AMD EPYC).", "Together these used 4.6 vCPU-hours."]}}